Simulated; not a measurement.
{"formula": "Bi3AuS5", "space_group": "C2/m", "property": "Bader charges", "method": {"name": "r²SCAN+rVV10, with Bader's analysis of the density", "program": "our DFT code", "known_error": "In our tests on over 100 crystals, our DFT code's and VASP's mean charges of an element differed by 0.01 e in the median, and by about 0.3 e at most, in perchlorates, where our DFT code's match a calculation with all the electrons."}, "notes": ["Sites are numbered by element in the order of the structure's list, and are given only where an element's atoms differ by 0.05 e or more.", "A Bader charge is not an oxidation state: in a salt it's usually smaller, and in an alloy it also counts how the atoms share the space.", "Our own script averages the atoms' charges, and gives any maximum of the density on a bond between two like atoms of a non-metal or metalloid to those atoms.", "The values leave out spin–orbit coupling.", "The remaining notes are on the crystal's structure and ground state.", "Without spin–orbit coupling, the gap in r²SCAN+rVV10 of a compound of Pb, Bi or Po can be far wider than the real one, as it is in PbTe and Bi₂Te₃.", "With spin–orbit coupling a gap in r²SCAN+rVV10 is usually too narrow, so it needn't be nearer the real one than the gap without."], "structure": {"cell": {"a": 13.878, "b": 4.046, "c": 16.172, "beta": 96.01}, "sites": [["Bi", "4i", 0.0475, 0, 0.2768], ["Bi", "4i", 0.2153, 0, 0.609], ["Bi", "4i", 0.2861, 0, 0.1059], ["Au", "2a", 0, 0, 0], ["Au", "2d", 0, 0.5, 0.5], ["S", "4i", 0.0641, 0, 0.8713], ["S", "4i", 0.1694, 0, 0.4323], ["S", "4i", 0.3252, 0, 0.758], ["S", "4i", 0.3374, 0, 0.9569], ["S", "4i", 0.4373, 0, 0.3597]], "relaxed_in": "r²SCAN+rVV10", "starting_structure": "a guess, made by putting other elements into another crystal's structure, and relaxing or resizing it with learned potentials"}, "values": {"mean_charges_e": {"Bi": 1.34, "Au": 0.19, "S": -0.84}, "charges_of_unlike_sites_e": {"Bi1": 1.36, "Bi2": 1.35, "Bi3": 1.29, "Au1": 0.24, "Au2": 0.13, "S1": -0.8, "S2": -0.89, "S3": -0.9, "S4": -0.77, "S5": -0.83}, "mean_basin_volumes_Å3": {"Bi": 23.1, "Au": 24.8, "S": 26.3}}, "ground_state": {"method": "r²SCAN+rVV10", "program": "our DFT code", "energy_above_hull_meV_per_atom": 45, "magnetic_order": "none"}, "run_times": {"this_property": ["Our DFT code, r²SCAN+rVV10 single point with Bader charges (18 atoms, 90 k-points): 20 s on 16 vCPUs (AMD EPYC)."]}}